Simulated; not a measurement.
{"formula": "Sr2Pb2Cu3CmO8", "space_group": "P2/m", "property": "magnetic ground state among collinear orders", "method": {"name": "r²SCAN", "program": "dft", "known_error": "On compounds of Ce, Yb and the actinides in our tests, it told rightly whether a magnet has a net moment or is an antiferromagnet in 29 of 41, and gave moments to 30 of 43 that have no magnetic order."}, "notes": ["The moments are spins alone, and a site's is that within a sphere whose radius is about 0.4 of its atom's shortest bond.", "A label such as Cu2 counts that element's sites, in the structure's order.", "The values with spin–orbit coupling rest on a further run, with no atom moved and the spins started along c. All the others leave it out.", "Nearly all the compounds of Cm from which the hull is built are copies of like elements' compounds, so a missing competing phase is likelier than usual.", "r²SCAN binds monovalent Cu in oxides too weakly against divalent Cu and the metal, by about 0.1 eV for each Cu atom in our test against measurement. So it makes Cu₂O unstable against CuO and Cu, though the real one is stable.", "The ground state's band edges weren't searched for again with spin–orbit coupling, so its gap with that may be too wide. The ground state's two gaps alone don't show whether spin–orbit coupling has inverted the bands.", "With spin–orbit coupling a gap in r²SCAN is usually too narrow, unless the bands are inverted, so it needn't be nearer the real one than the gap without."], "caution": "Some of these results are doubtful; see the notes after them.", "structure": {"cell": {"a": 3.856, "b": 3.828, "c": 15.812, "beta": 90.79}, "sites": [["Sr", "2m", 0.0142, 0, 0.7226], ["Pb", "2n", 0.4949, 0.5, 0.8889], ["Cu", "1a", 0, 0, 0], ["Cu", "2n", 0.4936, 0.5, 0.3917], ["Cm", "1c", 0, 0, 0.5], ["O", "2m", 0.095, 0, 0.8858], ["O", "2m", 0.4945, 0, 0.4029], ["O", "2n", 0.0057, 0.5, 0.5978], ["O", "2n", 0.4842, 0.5, 0.2474]], "relaxed_in": "r²SCAN", "starting_structure": "a guess, made by putting other elements into another crystal's structure, with its cell estimated from like compounds, by learned potentials and a fit to DFT's volumes"}, "values": {"magnetic_order": "antiferromagnetic", "kind_of_order_is_decided_in_this_method": true, "net_moment_μB_per_formula_unit": 0.0, "site_moments_μB": {"Cu2": [0.5, -0.5], "Cm": [6.48, -6.48]}, "with_spin_orbit": {"sizes_of_spin_moments_μB": {"Cu": {"from": 0.0, "to": 0.5}, "Cm": 6.29}}, "without_it_on_the_same_k_points": {"sizes_of_spin_moments_μB": {"Cu": {"from": 0.0, "to": 0.5}, "Cm": 6.48}}, "list_of_orders": [{"order": "the ground state's order (spins opposed in half of the Cm–Cu2 pairs at 3.21 Å, all of the Cu2–Cu2 pairs at 3.44 Å, all at 3.82 Å, all of the Cm–Cm pairs at 3.82 Å, all of the Cu2–Cu2 pairs at 3.85 Å and all of the Cm–Cm pairs at 3.85 Å)", "energy_meV_per_magnetic_atom": -44}, {"order": "spins opposed in half of the Cm–Cu2 pairs at 3.21 Å, none of the Cu2–Cu2 pairs at 3.44 Å, all at 3.82 Å, all of the Cm–Cm pairs at 3.82 Å, all of the Cu2–Cu2 pairs at 3.85 Å and all of the Cm–Cm pairs at 3.85 Å", "energy_meV_per_magnetic_atom": -41}, {"order": "spins opposed in none of the Cm–Cm pairs at 3.82 Å and all at 3.85 Å (no moment on Cu)", "energy_meV_per_magnetic_atom": -0.3}, {"order": "parallel spins (no moment on Cu)", "energy_meV_per_magnetic_atom": 0}]}, "ground_state": {"method": "r²SCAN", "program": "dft", "energy_above_hull_meV_per_atom": 12}, "notes_on_the_results": {"notes": ["By their coarse meshes of k-points, the list's energies can be several meV off.", "The crystal's relaxation began in space group P-1 with 16 atoms in the primitive cell, and ended within 0.03 Å of the higher symmetry of space group P2/m.", "Spins are opposed in half of the Cm–Cu2 pairs at 3.21 Å and in all of the Cu2–Cu2 pairs at 3.43 Å. The pairs that O bridges at over 140° are Cu–O–Cu at 3.83 Å (169°) and 3.86 Å (170°), all opposed.", "This is the lowest state found from 14 collinear starts. The list's distances and energies, per magnetic atom, are from rougher runs with fewer k-points, on the structure relaxed from parallel spins. With the two compared states relaxed and with the full k-points, this state lies 47 meV per magnetic atom below parallel spins. The list leaves out further states, from 0.0 up. In the list, the states at −0.3 and 0 are metals. The atoms that count as magnetic here are 2/3 of the Cu and all of the Cm.", "Without a U, the gap in r²SCAN of a compound with moments on an open d shell can be several times too narrow."]}}